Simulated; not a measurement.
{"title": "SF₄ breaking its S–F bond, on bare Si(100), with buckled dimers (p(2×2))", "sort": "an etchant's dissociation", "process": "chemical etching, by neutral molecules or atoms in a vacuum, with no ions, light or solvent", "equation": "the surface + SF₄(g) → F (on 1 Si) + SF₃ (on 1 Si)", "notation": "A star marks an atom that is bound to the rest of the solid, a dot a dangling bond, and (g) one molecule or atom in the gas.", "surface": "bare Si(100), with buckled dimers (p(2×2)).", "molecules": ["SF₄, sulfur tetrafluoride"], "series": [{"series": "A molecule breaks one of its bonds on a bare surface (the surface: bare Si(100), with buckled dimers (p(2×2)))", "what_changes": "the etchant", "here": "SF₄"}, {"series": "A molecule breaks one of its bonds on a bare surface (the etchant: SF₄)", "what_changes": "the surface and its site", "here": "bare Si(100), with buckled dimers (p(2×2))"}], "method": {"slab": "The slab was cut from the bulk crystal, with 7 atomic layers and an H-capped back. The lowest 2 layers and their H are held. For this record DFT relaxed all but the 32 held atoms of the slab's 72 (Si₅₆H₁₆), in a periodic cell of 10.87 by 10.87 Å at 90° (1.18 nm²) that is 27.5 Å high. The cell's sides and the held atoms' places were set beforehand, with our DFT code, another plane-wave PAW code.", "dft": "Plane-wave PAW DFT in VASP 6.6.1, with a cutoff of 500 eV, a 2×2 mesh of k-points shifted from Γ by 0.5 and 0.5 of a step, Gaussian smearing of 0.01 eV and a dipole correction. Each gas is one molecule in a box, at the same cutoff. The PAW datasets are VASP's F_GW_new, H_GW, S_h and Si, whose projectors are applied in real space on slabs. Structures were converged on r²SCAN+rVV10's own forces, to 0.03 eV/Å unless a doubt says otherwise, by our optimiser, in which a learned potential only chooses the next point. Each energy is then a single point from a fresh start, with its total moment held at a whole number. Where a closed shell on a slab had orbitals that polarise easily, or a narrow gap, a start with opposed moments was tried too, and a triplet if that won, if the gap was narrow or, in r²SCAN+rVV10, if one atom had filled and empty levels close together. A molecule with a small gap was tried at other total moments. Other methods began from r²SCAN+rVV10's moments, and on a slab kept an open shell's total. The lowest state is given, and that search can miss a lower one. The values in HSE06-D3(BJ), rev-vdW-DF2 and RPBE are such single points on r²SCAN+rVV10's structures, and not those methods' own minima or saddles. RPBE has no dispersion term, so can put a state that dispersion binds, as it does a large adsorbed molecule, far too high. Short launches in RPBE start each run, seed its spins, and print the charges of r²SCAN+rVV10's orbitals, which they then hold still. Their energies and forces, of which VASP can warn, aren't used. HSE06's exact exchange is on VASP's coarser grid (PRECFOCK = Fast), which by an estimate puts about 1% of such cases off by 0.02 to 0.05 eV, or over 10% of a small value.", "search": "Paths were searched with the potential PET-MAD (PET-MAD-S 1.6, learned from r²SCAN without spin), with D3(BJ) added. From 16 choices of reacting atoms it relaxed 112 poses with the bonds half made, tried to climb from 16 of them to saddles, and drove the bonds from 10 other starts, and found 8 paths, repeats included. The choices were of these sorts: with only F drawn to Si; with F drawn to Si and S to Si. One of the lowest paths was then tried in DFT. A lower path, or another reaction altogether, may exist. Any barrier between the gas and the path's start wasn't searched for in DFT. Beside those counts, a second search from 40 new starts, with another learned potential, offered DFT no further path. The lowest product was sought from poses of the whole gas, and then by 217 relaxations in another learned potential, with the fragments set down at random sites or as in like cases' products. DFT relaxed 4 of the forms that those searches gave. The times that are listed leave out those searches' runs on the potentials.", "zero_point_terms": "They are harmonic, from the vibrations of 11 atoms at and around the reacting bonds, with all the others held. DFT's are from central differences of 0.03 Å, which soften the turning of an X–H, so that a free H₂'s or HF's reads up to about 200i cm⁻¹. "}, "known_errors": ["This sort of step hasn't been checked against measurements. Where 17 saddles from the same search were set against experiments, mostly for small molecules on silicon and metals, r²SCAN+rVV10's energy from the gas was off by 0.38 eV on average (70% of their mean size), and too low in 16. These checks, and any counts of repeated searches, are from calculations in our DFT code, another code. The quickest 26 of 28 steps that were searched afresh in both codes had the same sort of outcome, though in one a search found only a part of the path. Their r²SCAN+rVV10 barriers and other energies differed by a mean 0.018 eV (under 2%), and by at most 0.05 eV but for two reaction energies (0.13 and 0.28 eV), whose searches probably found different products. The other 2 weren't compared.", "In a random 44 steps with a whole barrier, a harder search from another seed moved that by a mean 0.04 eV (3%), and lowered no highest saddle by over 0.05 eV, but in two it found only a barrier 0.3 or 0.5 eV (5 or 48%) higher. Of eight with a partial or stray path, it lowered one by 1.05 eV (75% of those barriers' mean). Of 11 with no barrier, it gave a saddle in one. ", "Energies are electronic ones, extrapolated to no smearing, with no zero-point, thermal or entropy terms and no spin–orbit coupling. They hold for this slab and coverage, and the slab's size wasn't varied for this case."], "doubts": ["The p(2×2) buckling stands in for the real face's closely related c(4×2)."], "reacting_bonds": {"mechanism_searched": "One S–F bond parts. The halves were drawn towards open atoms of the surface, but are free to end anywhere, or to part further.", "site_and_mechanism": "with F drawn to Si and S to Si", "bonds_to_break": ["F76–S73"], "pairs_that_the_search_drew_together": ["Si49–F76", "Si52–S73"]}, "outcome": "No barrier was found along this path. DFT followed it downhill to the reacted state. It starts 0.22 eV below the reactants apart, with the gas's nearest atom 3.5 Å from one of the surface's. The gas can also stay whole, as the adsorbed complex, and the barrier from that is unknown.", "values": [{"quantity": "barrier from the path's start to its end", "definition": "No saddle was found, in r²SCAN+rVV10. The other methods didn't test that.", "eV": {"r²SCAN+rVV10": 0.0}}, {"quantity": "adsorption energy"}, {"quantity": "reaction energy", "definition": "The energy of the path's end less that of the reactants apart. It's negative where the step releases energy. The product is the minimum in which this path ends, and may not be the lowest.", "eV": {"r²SCAN+rVV10": -4.06, "HSE06-D3(BJ)": -3.94, "rev-vdW-DF2": -3.86, "RPBE": -3.22}, "agreement": "The slab's 3 methods with dispersion agree on the sign, and span 0.20 eV, or 5% of r²SCAN+rVV10's value. RPBE, without dispersion, has the same sign as r²SCAN+rVV10.", "zero_point_term_to_add_eV": {"r²SCAN+rVV10": 0.01}}], "notes": ["A separate search over sites and conformers found no product of this equation alone that lies more than 0.05 eV below this path's."], "states": {"about": "All of these are r²SCAN+rVV10's, unless a key names another method. An atom's number is its place in the cell, and a bonded neighbour is any atom within about 1.3 times the sum of the covalent radii, which at a saddle can be a mere contact. Energies count from the surface before the step, with any arriving gas far away. A slab's gap and edges are those of the whole thin slab at its k-points, surface states and underside included, so they aren't the material's own. Those points omit Γ, so they can overstate even the slab's gap, and serve only to compare states. Where a molecule has no bound empty level, its LUMO is a state of its box. The dipole is the whole cell's, and is positive where its positive end is on top. Bader's charges are left out where their basins were doubtful, and on a slab with covalent bonds between like atoms, where their signs can mislead. Hirshfeld's are on another scale, and are usually several times smaller. ", "in_order": [{"state": "the surface before the step", "is": "a minimum", "bonded_neighbours_Å": {"Si49": "Si48 2.33, Si41 2.33, Si52 2.34", "Si52": "Si49 2.34, Si43 2.38, Si44 2.38"}, "hirshfeld_charges_e": {"Si49": 0.1, "Si52": -0.08}, "gap_eV": {"r²SCAN+rVV10": 0.44, "HSE06-D3(BJ)": 0.8}, "band_edges_from_the_vacuum_eV": {"r²SCAN+rVV10": {"highest_filled": -5.35, "lowest_empty": -4.9}, "HSE06-D3(BJ)": {"highest_filled": -5.5, "lowest_empty": -4.7}}, "dipole_e_Å": -0.22}, {"state": "the arriving gas", "is": "a molecule of SF₄", "lengths_Å": {"F76–S73": 1.67}, "bonded_neighbours_Å": {"S73": "F74 1.56, F75 1.56, F76 1.67, F77 1.67", "F76": "S73 1.67"}, "hirshfeld_charges_e": {"S73": 0.54, "F76": -0.2}, "homo_lumo_gap_eV": {"r²SCAN+rVV10": 5.7, "HSE06-D3(BJ)": 7.05}}, {"state": "the adsorbed complex", "is": "a minimum off the path, the lowest that was found with the gas whole, which may lie at another site", "energy_eV": -0.7, "lengths_Å": {"F76–S73": 1.69, "S73–Si52": 2.52, "S73–Si53": 2.62}, "bonded_neighbours_Å": {"Si52": "Si44 2.32, Si49 2.37, Si43 2.38, S73 2.52", "Si53": "Si44 2.33, Si45 2.40, Si50 2.43, S73 2.62", "S73": "F74 1.61, F75 1.62, F76 1.69, F77 1.71, Si52 2.52, Si53 2.62", "F76": "S73 1.69"}, "hirshfeld_charges_e": {"Si52": 0.04, "Si53": 0.07, "S73": 0.4, "F76": -0.18}, "gap_eV": {"r²SCAN+rVV10": 0.4, "HSE06-D3(BJ)": 0.73}, "dipole_e_Å": -0.62, "other_bonds_since_the_reactants": "Si53–S73 formed"}, {"state": "the path's start", "is": "no minimum, but the point from which DFT's free relaxation began, as the potential's search placed it", "energy_eV": -0.22, "lengths_Å": {"F76–S73": 1.69, "Si49–F76": 3.52, "Si52–S73": 3.83}}, {"state": "the path's end", "is": "a minimum", "energy_eV": -4.06, "lengths_Å": {"F76–S73": 4.0, "Si49–F76": 1.61, "Si52–S73": 2.26}, "bonded_neighbours_Å": {"Si49": "F76 1.61, Si48 2.36, Si41 2.36, Si52 2.42", "Si52": "S73 2.26, Si44 2.33, Si43 2.34, Si49 2.42", "S73": "F75 1.61, F74 1.73, F77 1.75, Si52 2.26", "F76": "Si49 1.61"}, "hirshfeld_charges_e": {"Si49": 0.18, "Si52": 0.07, "S73": 0.35, "F76": -0.19}, "gap_eV": {"r²SCAN+rVV10": 0.61, "HSE06-D3(BJ)": 0.97}, "dipole_e_Å": -0.46}]}, "structures": {"about": "Positions in Å of the reacting groups and the atoms that hold them, with the vacuum along +z. The minima and saddles are r²SCAN+rVV10's. The slab is periodic in its plane, so two bonded atoms may be printed a cell apart.", "the path's start": "Si41 4.22 6.78 13.76; Si43 4.08 1.50 13.76; Si44 6.64 4.06 13.77; Si48 1.36 3.93 13.76; Si49 3.40 4.74 14.53; Si52 4.99 3.15 15.24; S73 3.91 3.61 18.88; F74 2.96 2.43 18.52; F75 3.21 4.13 20.18; F76 2.87 4.61 18.01; F77 4.76 2.54 19.83", "the path's end": "Si41 4.19 6.75 13.76; Si43 4.00 1.42 13.65; Si44 6.73 4.13 13.69; Si48 1.38 3.95 13.76; Si49 3.17 4.97 14.92; Si52 4.88 3.26 14.80; S73 5.47 2.35 16.78; F74 3.77 2.25 17.09; F75 5.42 0.77 16.49; F76 2.83 5.33 16.45; F77 7.12 2.29 16.21"}, "run_times": ["search for the step's paths with the learned potential PET-MAD and D3(BJ) (77 atoms): 1,441 s on 16 vCPUs (AMD EPYC).", "starts for a second search with the learned potential PET-MAD and D3(BJ) (77 atoms): 353 s on 8 vCPUs (AMD EPYC).", "searches for saddles and their ends with a learned potential, and not DFT (77 atoms): 142 s on one shared H100.", "r²SCAN+rVV10 relaxation in VASP, with the learned potential PET-MAD choosing the steps, 8 runs (72 to 77 atoms): 232 to 1,554 s each on 32 vCPUs (AMD EPYC, Intel Xeon).", "r²SCAN+rVV10 single point in VASP, after a rough start in RPBE, 10 runs (72 to 77 atoms): 677 to 3,435 s each on 32 vCPUs (AMD EPYC, Intel Xeon).", "r²SCAN+rVV10 relaxation of a molecule in VASP, with the learned potential PET-MAD choosing the steps (5 atoms): 310 s on 8 vCPUs (AMD EPYC).", "r²SCAN+rVV10 single point of a molecule in VASP, after a rough start in RPBE (5 atoms): 101 s on 8 vCPUs (AMD EPYC).", "r²SCAN+rVV10 search for saddles and their ends in VASP, with the learned potential PET-MAD choosing the steps (77 atoms): 4,096 s on 32 vCPUs (AMD EPYC).", "rev-vdW-DF2 single point of a molecule in VASP, after a rough start in RPBE (5 atoms): 42 s on 8 vCPUs (AMD EPYC).", "RPBE single point of a molecule in VASP, after a rough start in RPBE (5 atoms): 24 s on 8 vCPUs (AMD EPYC).", "HSE06-D3(BJ) single point of a molecule in VASP, after a rough start in RPBE (5 atoms): 31 s on 8 vCPUs (AMD EPYC).", "rev-vdW-DF2 single point in VASP, after a rough start in RPBE, 3 runs (72 to 77 atoms): 789 to 1,016 s each on 16 vCPUs (AMD EPYC, Intel Xeon).", "RPBE single point in VASP, after a rough start in RPBE, 3 runs (72 to 77 atoms): 545 to 928 s each on 16 vCPUs (AMD EPYC).", "HSE06-D3(BJ) single point in VASP, after a rough start in RPBE, 3 runs (72 to 77 atoms): 596 to 1,006 s each on 32 vCPUs (AMD EPYC, Intel Xeon).", "r²SCAN+rVV10 force constants by finite differences in VASP, 3 runs (72 to 77 atoms): 2,151 to 6,358 s each on 32 vCPUs (AMD EPYC, Intel Xeon).", "r²SCAN+rVV10 force constants by finite differences in VASP (5 atoms): 965 s on 8 vCPUs (Intel Xeon)."]}